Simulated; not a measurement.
{"formula": "C8H20S2Si2", "space_group": "P-1", "property": "orbital make-up of the electronic states", "method": {"name": "r²SCAN+rVV10, with Löwdin's projections of the states", "program": "our DFT code", "known_error": "In our tests on 61 crystals, our DFT code and VASP agreed within 0.05 eV on a centre and 1 point on a share nine times in ten, but another choice of orbitals often changes a share by 10 to 60% of itself, and typically moves a centre by 0.1 eV, or by 0.3 for an early metal's d and 0.7 for a metal's p."}, "notes": ["Our DFT code projects the states on free atoms' orbitals, made orthogonal by Löwdin's method, and our own script averages over energy, so counts and shares are approximate.", "A shell's centre is the mean energy of the middle 80% of its filled states, over all its element's atoms, and its marks are the means around their 10% and 90% points. Its count includes its share of the bonds, so a formally empty shell has one too.", "Energies are from the valence-band top, and states are counted down to −12 eV, or −17 for Si 3p, C 2p and S 3p. A shell may have gaps between its marks, so its centre is a mean and needn't be a level. Weight in a distant band can pull a mark far out, and the centre too.", "The shares of the highest filled and the lowest empty state are means over any states that are degenerate with them. Those within 0.3 eV can differ, since a flatter band nearby can outweigh that state.", "The remaining notes are on the crystal's structure and ground state.", "In a crystal of molecules, the gap in r²SCAN+rVV10 was typically 35 to 45% narrower than by G₀W₀ in our tests."], "caution": "Some of these results are doubtful; see the notes after them.", "structure": {"cell": {"a": 6.534, "b": 9.775, "c": 10.569, "alpha": 98.57, "beta": 96.42, "gamma": 105.78}, "sites": [["Si", "2i", 0.1424, 0.4202, 0.2482], ["Si", "2i", 0.2412, 0.0051, 0.7523], ["C", "2i", 0.1105, 0.876, 0.595], ["C", "2i", 0.1328, 0.1634, 0.7786], ["C", "2i", 0.1614, 0.626, 0.7773], ["C", "2i", 0.2112, 0.9195, 0.901], ["C", "2i", 0.2418, 0.5777, 0.3856], ["C", "2i", 0.2519, 0.2719, 0.2954], ["C", "2i", 0.2393, 0.4634, 0.0955], ["C", "2i", 0.4687, 0.9324, 0.2641], ["H", "2i", 0.0322, 0.8651, 0.201], ["H", "2i", 0.0474, 0.894, 0.9239], ["H", "2i", 0.1445, 0.9418, 0.5198], ["H", "2i", 0.1377, 0.2175, 0.6951], ["H", "2i", 0.1962, 0.5284, 0.8016], ["H", "2i", 0.195, 0.7942, 0.5779], ["H", "2i", 0.2361, 0.2415, 0.8618], ["H", "2i", 0.173, 0.6647, 0.3684], ["H", "2i", 0.1956, 0.5438, 0.475], ["H", "2i", 0.2235, 0.6417, 0.687], ["H", "2i", 0.1506, 0.3782, 0.0132], ["H", "2i", 0.216, 0.5653, 0.0757], ["H", "2i", 0.2322, 0.182, 0.2157], ["H", "2i", 0.3107, 1.003, 0.9826], ["H", "2i", 0.4175, 0.6211, 0.4002], ["H", "2i", 0.3759, 0.8502, 0.1807], ["H", "2i", 0.4265, 0.3225, 0.3216], ["H", "2i", 0.4108, 0.4729, 0.1], ["H", "2i", 0.398, 0.0218, 0.2744], ["H", "2i", 0.4525, 0.8846, 0.3511], ["S", "2i", 0.1783, 0.2064, 0.4405], ["S", "2i", 0.3177, 0.7676, 0.9111]], "relaxed_in": "r²SCAN+rVV10", "starting_structure": "a measured one from the Crystallography Open Database"}, "values": {"filled_shells": {"Si 3p": {"electrons_per_atom": 1.9, "centre_eV": null, "lower_mark_eV": null, "upper_mark_eV": -1.8}, "C 2p": {"electrons_per_atom": 3.6, "centre_eV": -4.77, "lower_mark_eV": -7.4, "upper_mark_eV": -2.4}, "H 1s": {"electrons_per_atom": 0.6, "centre_eV": -5.13, "lower_mark_eV": -7.6, "upper_mark_eV": -3.2}, "S 3p": {"electrons_per_atom": 4.2, "centre_eV": -2.69, "lower_mark_eV": -8.2, "upper_mark_eV": -0.1}}, "shares_within_0.3_eV_of_the_valence_band_top_percent": {"S 3p": 76, "C 2p": 11, "H 1s": 7, "Si 3p": 4, "the rest": 3}, "shares_within_0.3_eV_of_the_conduction_band_bottom_percent": {"H 1s": 23, "S 3p": 17, "C 2p": 10, "Si 3p": 8, "the rest": 42}, "shares_of_the_highest_filled_state_percent": {"S 3p": 77, "C 2p": 9, "H 1s": 6, "Si 3p": 5, "the rest": 2}, "shares_of_the_lowest_empty_state_percent": {"H 1s": 24, "C 2p": 16, "S 3p": 11, "Si 3p": 6, "the rest": 43}}, "ground_state": {"method": "r²SCAN+rVV10", "program": "our DFT code", "energy_above_hull_meV_per_atom": 124, "magnetic_order": "none"}, "notes_on_the_results": {"notes": ["Part of Si 3p lies far down, among the s bands, which pull its lower mark down to −13.1 eV, and can pull its centre too, which comes out at −5.29 eV, so neither is given as a value.", "The rest of the states lies in shells that aren't named, such as most elements' outer s, or in no orbital, as between the atoms. At the conduction-band bottom it is so large that the named shells are a poor description."]}, "run_times": {"this_property": ["Our DFT code, r²SCAN+rVV10 single point with density of states (64 atoms, 36 k-points, 324-point k-mesh for the density of states): 1.9 min on 16 vCPUs (AMD EPYC)."]}}